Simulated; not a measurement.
{"formula": "V3FeCo4", "space_group": "Amm2", "property": "orbital make-up of the electronic states", "method": {"name": "r²SCAN, with Löwdin's projections of the states", "program": "our DFT code", "known_error": "In our tests on 61 crystals, our DFT code and VASP agreed within 0.05 eV on a centre and 1 point on a share nine times in ten, but another choice of orbitals often changes a share by 10 to 60% of itself, and typically moves a centre by 0.1 eV, or by 0.3 for an early metal's d and 0.7 for a metal's p."}, "notes": ["Our DFT code projects the states on free atoms' orbitals, made orthogonal by Löwdin's method, and our own script averages over energy, so counts and shares are approximate.", "A shell's centre is the mean energy of the middle 80% of its filled states, over all its element's atoms, and its marks are the means around their 10% and 90% points. Its count includes its share of the bonds, so a formally empty shell has one too.", "Energies are from the Fermi level, and states are counted down to −12 eV, or −17 for V 3d. A shell may have gaps between its marks, so its centre is a mean and needn't be a level. Weight in a distant band can pull a mark far out, and the centre too.", "Densities of states are of both spins, and are converged to about 5%, except beside narrow peaks and in dips. Those at the Fermi level are averaged over about 0.1 eV, so beside a steep edge they take in its tail.", "The rest of the states lies in shells that aren't named, such as most elements' outer s, or in no orbital, as between the atoms. Most metals' empty p shells aren't projected on, so their neighbours' counts and shares take in part of that weight.", "The remaining notes are on the crystal's structure and ground state.", "r²SCAN puts the magnetic metals Cr, Fe and Co too low in energy beside many of their compounds, so one that has been made can seem unstable, most of all where that element is among its competing phases.", "r²SCAN can give a metal moments that are too large, or that the real one lacks, and can choose the wrong order."], "caution": "The crystal's structure or ground state is in some doubt; see the notes after the results.", "structure": {"cell": {"a": 3.97, "b": 7.575, "c": 6.199}, "sites": [["V", "2a", 0, 0, 0], ["V", "4e", 0.5, 0.222, 0.4989], ["Fe", "2b", 0.5, 0, 0.7847], ["Co", "2a", 0, 0, 0.5011], ["Co", "2b", 0.5, 0, 0.2175], ["Co", "4d", 0, 0.2486, 0.2502]], "relaxed_in": "r²SCAN", "starting_structure": "a calculated one from the Alexandria database"}, "values": {"filled_shells": {"V 3d": {"electrons_per_atom": 4.0, "centre_eV": -2.35, "lower_mark_eV": -4.5, "upper_mark_eV": -0.5}, "Fe 3d": {"electrons_per_atom": 6.8, "centre_eV": -2.46, "lower_mark_eV": -4.2, "upper_mark_eV": -0.8}, "Co 3d": {"electrons_per_atom": 7.8, "centre_eV": -2.74, "lower_mark_eV": -4.4, "upper_mark_eV": -1.0}}, "states_at_the_fermi_level_per_eV_per_atom": 0.58, "mean_states_per_eV_per_atom_in_ranges_from_the_fermi_level": {"−1.5 to 0 eV": 1.0, "−0.3 to 0 eV": 0.59, "0 to 0.3 eV": 0.72, "0 to 1.5 eV": 1.27}, "shares_at_the_fermi_level_percent": {"V 3d": 52, "Co 3d": 29, "Fe 3d": 9, "the rest": 10}, "states_at_the_fermi_level_per_eV_per_atom_of_its_element": {"V 3d": 0.81, "Fe 3d": 0.42, "Co 3d": 0.33}}, "ground_state": {"method": "r²SCAN", "program": "our DFT code", "energy_above_hull_meV_per_atom": 153, "magnetic_order": "ferrimagnetic"}, "notes_on_the_results": {"notes": ["Within 1.5 eV of the Fermi level the density of states, per eV and atom and averaged over about 0.1 eV, is highest (1.92) at the upper end of that range. Within 1.5 eV of the Fermi level it is lowest (0.54) at −0.10 eV.", "The remaining notes are on the crystal's structure and ground state.", "The crystal's relaxation moved far from the starting structure.", "The crystal's relaxation began in space group Pmn2_1 with 16 atoms in the primitive cell, and ended within 0.03 Å of the higher symmetry of space group Amm2.", "Against the structure on which the magnetic orders were first compared, the lowest one's relaxation strains the crystal by up to 2.4% and shifts atoms by up to 0.05 Å."]}, "run_times": {"this_property": ["Our DFT code, r²SCAN single point with density of states (16 atoms, 270 k-points, 1,683-point k-mesh for the density of states, spin-polarised): 5.7 min on 16 vCPUs (Intel Xeon)."]}}